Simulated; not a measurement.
{"formula": "C9H13Cl2NO2", "space_group": "P2_1", "property": "band gap", "method": {"name": "HSE06, without phonons or spin–orbit coupling, but for the values that name the coupling", "program": "dft", "known_error": "In our tests on crystals of molecules or rare-gas atoms, HSE06's gap was 2 to 4.6 eV narrower than our G₀W₀'s and 3.8 narrower than one measured band gap, though 0.3 above one edge of absorption."}, "notes": ["Coordinates of k are in the reciprocal axes of the conventional cell."], "structure": {"cell": {"a": 5.832, "b": 10.449, "c": 8.443, "beta": 100.44}, "sites": [["C", "2a", 0.0626, 0, 0.1933], ["C", "2a", 0.1076, 0.8377, 0.4777], ["C", "2a", 0.1205, 0.3981, 0.7947], ["C", "2a", 0.1324, 0.3711, 0.6188], ["C", "2a", 0.297, 0.9576, 0.2891], ["C", "2a", 0.3372, 0.0008, 0.7444], ["C", "2a", 0.3841, 0.0192, 0.5698], ["C", "2a", 0.3873, 0.8655, 0.8209], ["C", "2a", 0.3978, 0.3021, 0.2139], ["H", "2a", 0.0125, 0.0917, 0.2406], ["H", "2a", 0.0734, 0.3105, 0.8525], ["H", "2a", 0.0796, 0.0153, 0.0681], ["H", "2a", 0.0974, 0.8252, 0.604], ["H", "2a", 0.1721, 0.7482, 0.435], ["H", "2a", 0.1986, 0.4556, 0.5649], ["H", "2a", 0.2516, 0.292, 0.6083], ["H", "2a", 0.2912, 0.4278, 0.86], ["H", "2a", 0.26, 0.3704, 0.224], ["H", "2a", 0.3364, 0.2319, 0.1206], ["H", "2a", 0.3483, 0.8663, 0.2421], ["H", "2a", 0.4342, 0.0273, 0.2855], ["H", "2a", 0.4441, 0.2522, 0.3298], ["O", "2a", 0.2578, 0.8194, 0.9019], ["O", "2a", 0.4886, 0.6068, 0.458], ["N", "2a", 0.2777, 0.9371, 0.458], ["Cl", "2a", 0.0453, 0.0493, 0.7454], ["Cl", "2a", 0.4704, 0.6021, 0.1222]], "relaxed_in": "r²SCAN+rVV10", "starting_structure": "a measured one from the Crystallography Open Database"}, "values": {"band_gap_eV": 4.7, "gap_type": "direct", "valence_top_at": "zone-boundary point k = (0.5, 0, −0.5)", "conduction_bottom_at": "zone-boundary point k = (0.5, 0, −0.5)", "least_direct_gap_eV": 4.7, "band_gap_with_spin_orbit_eV": 4.7}, "ground_state": {"method": "r²SCAN+rVV10", "program": "dft", "energy_above_hull_meV_per_atom": 234, "band_gap_eV": 3.59, "magnetic_order": "none"}, "notes_on_the_results": {"notes": ["The conduction bands are as low at the zone-boundary point k = (0.5, 0, 0), to within 0.01 eV.", "Spin–orbit coupling doesn't change the gap in r²SCAN on this structure, and so is taken not to change HSE06's."]}, "run_times": {"this_property": ["HSE06 single point with band energies (54 atoms, 12 k-points, bands at 6 k-points): 25 s on 16 vCPUs (AMD EPYC).", "r²SCAN single point, 2 runs (54 atoms): 11 s (20 k-points) and 20 s (84 k-points) on 16 vCPUs (AMD EPYC).", "r²SCAN single point with band energies, 3 runs (54 atoms, 20 k-points): from 16 s (bands at 26 k-points) to 26 s (bands at 77 k-points) on 16 vCPUs (AMD EPYC), summing to 58 s.", "r²SCAN+SOC single point with band energies (54 atoms, 20 k-points, with a search for the band edges over many further k-points): 1.9 min on 16 vCPUs (AMD EPYC).", "Together these used 61 vCPU-minutes.", "Of these, the runs added for a study of the band edges with spin–orbit coupling (methods run: r²SCAN, r²SCAN+SOC) used 54 vCPU-minutes.", "A calculation may also rest on runs that weren't added for it."]}}